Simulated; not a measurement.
{"formula": "Ti6MoAl", "space_group": "R-3m", "property": "magnetic ordering temperature, exchange couplings and magnons", "method": {"name": "r²SCAN linear response, with a classical Monte Carlo", "program": "The DFT code and UppASD 6.0.2"}, "notes": ["The spins are turned slightly, with all the electrons free to relax, and the energy is mapped on E = −Σ J e·e over pairs of unit vectors, so a positive J favours parallel spins.", "The model leaves out anisotropy, which can hold a collinear order against a small gain.", "The Curie–Weiss temperature is much rougher than an ordering temperature, and can have the wrong sign where couplings compete.", "A coupling's neighbours are the number of such pairs that an atom of its first site has, on average.", "An element's sites are numbered as they come in the structure.", "The remaining notes are on the crystal's structure and ground state.", "r²SCAN can give a metal moments that are too large, or that the real one lacks, and can choose the wrong order."], "caution": "Some of these results are doubtful; see the notes after them.", "structure": {"cell": {"a": 4.583, "c": 22.28}, "sites": [["Ti", "6c", 0, 0, 0.1195], ["Ti", "6c", 0, 0, 0.2466], ["Ti", "6c", 0, 0, 0.369], ["Mo", "3a", 0, 0, 0], ["Al", "3b", 0, 0, 0.5]], "relaxed_in": "r²SCAN", "starting_structure": "a calculated one from the Alexandria database"}, "values": {"neel_temperature_K": null, "mean_field_temperature_K": null, "curie_weiss_temperature_K": 580, "model_keeps_the_order": false, "magnon_bandwidth_meV": null, "mean_spins_with_what_they_induce_μB": {"Ti1": 1.06, "Ti2": 2.1}, "chief_couplings": [{"pair": "Ti1–Ti2", "distance_Å": 2.74, "neighbours": 3, "spins": "parallel", "J_meV": 55.2}, {"pair": "Ti1–Ti2", "distance_Å": 2.83, "neighbours": 1, "spins": "parallel", "J_meV": 30.8}, {"pair": "Ti1–Ti2", "distance_Å": 5.3, "neighbours": 3, "spins": "opposed", "J_meV": 5.7}, {"pair": "Ti1–Ti2", "distance_Å": 5.34, "neighbours": 3, "spins": "parallel", "J_meV": 4.2}, {"pair": "Ti1–Ti2", "distance_Å": 5.39, "neighbours": 6, "spins": "parallel", "J_meV": 3.0}, {"pair": "Ti1–Ti1", "distance_Å": 3.38, "neighbours": 3, "spins": "parallel", "J_meV": -5.1}, {"pair": "Ti2–Ti2", "distance_Å": 4.44, "neighbours": 3, "spins": "parallel", "J_meV": -4.5}]}, "ground_state": {"method": "r²SCAN", "program": "dft", "energy_above_hull_meV_per_atom": 44, "magnetic_order": "antiferromagnetic"}, "notes_on_the_results": {"notes": ["With all its spins parallel, the crystal lies 6.4 meV per spin above this order in r²SCAN, which is far more than in the model. So its spins don't follow the model, and none of these values can be relied on.", "In this calculation it is a metal. The moment on Al (0.11 μB) counts as induced, and not as a spin. Induced moments are by Hirshfeld's partitioning.", "All of one atom's couplings add up to: Ti1 +172, Ti2 +199 meV. In such a sum each counts as positive where it favours this order. The model fades them out between 12 and 24 Å, and each sum is of the faded ones, though the chief couplings are given whole. In the model, parallel spins lie 4.7 meV per spin below this order, with the structure held.", "Cooled in UppASD, the model ends in another collinear order, 4.7 meV per spin below this order. That gain is 4.9% of the cooled state's energy. In that state the Ti1–Ti2 pairs at 5.30 Å that are opposed in this order have a mean cosine of +1.00, and the Ti2–Ti2 pairs at 7.88 Å that are opposed in this order have a mean cosine of +1.00.", "In a classical Monte Carlo (UppASD) the cooled state orders at 430 K, against 754 K in mean field. Since that state isn't the collinear order that was calculated, neither of its temperatures is given as a value. Couplings from small turns may not hold so far from the calculated order, so they suggest only that turning some spins would lower it. Pairs with the small moments of Ti1 carry 90% of the couplings. Such moments change their size as they turn, which the model leaves out, so the temperatures are rough.", "The response is on a k-mesh of 432 points, with a smearing of 0.1 eV.", "A metal's distant couplings converge slowly. In our test on 142 metals of up to 16 atoms, by the force theorem, a k-mesh 1.5 times as fine, with the couplings faded out by 36 Å, changed the mean-field temperature by a median 1%. It changed those stiffnesses and magnon speeds that we would give as values by a median 3%, and one in ten by over 14%, and it reversed the order's stability against small turns in 9 of the metals."]}, "run_times": {"this_property": ["r²SCAN single point (16 atoms, 100 k-points, spin-polarised, light settings): 41 s on 4 vCPUs (Intel Xeon).", "r²SCAN single point with exchange couplings (16 atoms, 432 k-points, spin-polarised): 14 min on 16 vCPUs (Intel Xeon).", "UppASD, classical Heisenberg Monte Carlo temperature scan with the model's ground state (8 spins and 6,920 couplings per cell, supercells of some thousands of spins): 13 min on 4 vCPUs (Intel Xeon).", "Together these used 4.8 vCPU-hours."]}}